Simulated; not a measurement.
{"formula": "Tl5AcS4", "space_group": "C2/m", "property": "spin–orbit splittings at the band edges", "method": {"name": "r²SCAN with spin–orbit coupling", "program": "dft", "known_error": "In our tests on 11 semiconductors with no atom heavier than tellurium, r²SCAN's split-off energies were typically 5% under the measured ones (in Carrier and Wei, arXiv:cond-mat/0403409), while its gaps are usually too narrow, and its spin splittings have had only one test against measurement (Sakano et al., arXiv:1205.3005)."}, "notes": ["The bands, and so the gap, were made self-consistent with spin–orbit coupling, with no atom moved.", "The crystal has an inversion, which with time reversal keeps every level twofold, so no band's spins are split.", "Coordinates of k are in the reciprocal axes of the conventional cell.", "The remaining notes are on the crystal's structure and ground state.", "Without spin–orbit coupling, a narrow gap in r²SCAN+rVV10 of a compound of Sb, Te, Hg or Tl can be too wide as well as too narrow.", "With spin–orbit coupling a gap in r²SCAN+rVV10 is usually too narrow, so it needn't be nearer the real one than the gap without."], "structure": {"cell": {"a": 18.446, "b": 4.327, "c": 8.291, "beta": 114.91}, "sites": [["Tl", "2a", 0, 0, 0], ["Tl", "4i", 0.2942, 0, 0.1878], ["Tl", "4i", 0.3467, 0, 0.7103], ["Ac", "2c", 0, 0, 0.5], ["S", "4i", 0.1669, 0, 0.5399], ["S", "4i", 0.4537, 0, 0.2282]], "relaxed_in": "r²SCAN+rVV10", "starting_structure": "a calculated one from the Alexandria database"}, "values": {"r²SCAN_gap_without_the_coupling_eV": 0.86, "r²SCAN_gap_with_the_coupling_eV": 0.73, "valence_top_at": "zone-boundary point k = (1, 0, −0.5)", "conduction_bottom_at": "near k = (0.73, 0.41, −0.21)", "valence_spin_splitting_meV": 0, "valence_spin_splitting_coefficient_α_eV_Å": 0, "conduction_spin_splitting_meV": 0, "conduction_spin_splitting_coefficient_α_eV_Å": 0}, "ground_state": {"method": "r²SCAN+rVV10", "program": "dft", "energy_above_hull_meV_per_atom": 35, "magnetic_order": "none"}, "notes_on_the_results": {"notes": ["Without the coupling, neither edge is a threefold level that lies clear of the other bands, so no split-off energy is given."]}, "run_times": {"this_property": ["r²SCAN single point, 2 runs (10 atoms): 12 s (36 k-points) and 34 s (135 k-points) on 4 vCPUs (Intel Xeon).", "r²SCAN single point with band energies (10 atoms, 36 k-points, bands at 87 k-points): 11 s on 16 vCPUs (Intel Xeon).", "r²SCAN single point with band energies, 3 runs (10 atoms, 36 k-points): from 20 s (bands at 15 k-points) to 28 s (bands at 41 k-points) on 4 vCPUs (Intel Xeon), summing to 76 s.", "r²SCAN+SOC single point with band energies (10 atoms, 36 k-points, with a search for the band edges over many further k-points): 6.5 min on 16 vCPUs (Intel Xeon).", "Together these used 1.9 vCPU-hours."]}}